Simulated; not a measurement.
{"formula": "YScInGa", "space_group": "F-43m", "property": "optical response and colour of a metal", "method": {"name": "r²SCAN", "program": "dft", "known_error": "In our tests on 21 metals, its reflectance near 633 nm missed the measured one by 4 percentage points in the median, but by 19 to 28 in copper, TiN and AuAl₂, and in an earlier test by 38 in VN."}, "notes": ["The spectrum is that of independent particles, without local fields or spin–orbit coupling. The free electrons' damping isn't calculated, but taken as 0.1 eV. The transitions between bands are smeared by 0.1 eV, and their lifetimes, which would smooth peaks and dips, are left out.", "A reflectance is a flat surface's at normal incidence, and the colour is that of its mirror reflection in daylight. They and ε are means over polarisations. The film is free-standing and has that mean ε, and the sunlight is AM1.5G. The sphere is far smaller than the wavelength, and a value for a range is a mean over photon energy. The dip is the lowest clear local minimum from 390 to 750 nm, and its place is only rough.", "The lowest plasmon is taken as the first energy at which ε₁ rises through zero with an ε₂ under 2, or under 5 if that zero is sharp. The strongest peak of energy loss can lie far higher. Over 8 eV ε₁ often grazes zero, so the plasmon can be many eV wide, and another zero could have counted. Its energy hasn't been tested against measurement."], "structure": {"cell": {"a": 7.129}, "sites": [["Y", "4a", 0, 0, 0], ["Sc", "4b", 0.5, 0.5, 0.5], ["In", "4c", 0.25, 0.25, 0.25], ["Ga", "4d", 0.75, 0.75, 0.75]], "relaxed_in": "r²SCAN", "starting_structure": "a calculated one from the Alexandria database"}, "values": {"unscreened_plasma_energy_of_free_electrons_eV": 3.86, "lowest_plasmon_eV": 13.29, "interband_onset_eV": null, "reflectance_percent": {"450 nm": 57, "550 nm": 59, "633 nm": 58, "650 nm": 58}, "permittivity_at_633_nm": {"ε1": -0.94, "ε2": 26}, "dip_in_reflectance": {"wavelength_nm": 450, "reflectance_percent": 57}, "interband_ε2": {"0.5 eV": 13, "0.75 eV": 21, "1 eV": 34, "1.25 eV": 46, "1.5 eV": 33, "2 eV": 25, "3 eV": 16, "5 eV": 8.7}, "plasmonic_quality_−ε1/ε2_at_633_nm": 0.04, "colour_CIELAB": {"L*": 81, "a*": 0, "b*": 1, "C*": 1}, "sunlight_absorbed_by_an_opaque_piece_percent": 41, "daylight_through_a_10_nm_film_percent": 18, "absorption_of_a_small_sphere_in_water_um2_per_um3": {"400 to 700 nm": 13, "700 to 1350 nm": 3.8}, "mean_interband_ε2_from_800_to_2500_nm": 31}, "ground_state": {"method": "r²SCAN", "program": "dft", "energy_above_hull_meV_per_atom": 120, "magnetic_order": "none"}, "notes_on_the_results": {"notes": ["The mean ε₁ first rises through zero at 0.58 eV, but with an ε₂ of 22 that is too damped to count as a plasmon. The lowest zero that is sharp, or has little loss, is the plasmon at 13.29 eV.", "Up to 8 eV, the mean ε₂ of the transitions between bands has local peaks of 46 at 1.2 eV and 10 at 4.8 eV. It is already over 1 at 0.3 eV, the lowest energy that is looked at, so no onset is given. A clear window, in which it stays under 1 just above the plasmon, is looked for only where the plasmon lies under 5 eV.", "Between 0.5 and 5 eV, a small sphere of it in water absorbs with its most prominent peak at 4.20 eV, where its cross-section for each volume is 62 μm² per μm³ and ε is −2.1 + 7.0i. The sphere's plasmon needs ε₁ near −3.5 and a small ε₂."]}, "run_times": {"this_property": ["r²SCAN single point with independent-particle optics (4 atoms, 9×9×9 k-mesh, 62 bands, k·p interpolation between the k-points): 25 s on 4 vCPUs (Intel Xeon)."]}}